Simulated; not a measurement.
{"formula": "Sn2P2O7", "space_group": "C2/c", "property": "spin–orbit splittings at the band edges", "method": {"name": "r²SCAN with spin–orbit coupling", "program": "dft", "known_error": "In our tests on 11 semiconductors with no atom heavier than tellurium, r²SCAN's split-off energies were typically 5% under the measured ones (in Carrier and Wei, arXiv:cond-mat/0403409), while its gaps are usually too narrow, and its spin splittings have had only one test against measurement (Sakano et al., arXiv:1205.3005)."}, "notes": ["The bands, and so the gap, were made self-consistent with spin–orbit coupling, with no atom moved.", "The crystal has an inversion, which with time reversal keeps every level twofold, so no band's spins are split.", "The ground state's gap with the coupling is from another run, whose band edges were sought in another way.", "The remaining notes are on the crystal's structure and ground state.", "The gap in r²SCAN+rVV10 is typically 20 to 30% too narrow, by our tests."], "caution": "The crystal's structure or ground state is in some doubt; see the notes after the results.", "values": {"r²SCAN_gap_without_the_coupling_eV": 2.86, "r²SCAN_gap_with_the_coupling_eV": 2.82, "valence_top_at": "Γ", "conduction_bottom_at": "Γ", "valence_spin_splitting_meV": 0, "valence_spin_splitting_coefficient_α_eV_Å": 0, "conduction_spin_splitting_meV": 0, "conduction_spin_splitting_coefficient_α_eV_Å": 0}, "structure": {"cell": {"a": 6.868, "b": 8.157, "c": 11.715, "beta": 96.61}, "sites": [["Sn", "8f", 0.0372, 0.1916, 0.0529], ["P", "8f", 0.1877, 0.443, 0.7089], ["O", "4e", 0, 0.6503, 0.25], ["O", "8f", 0.1143, 0.3957, 0.1568], ["O", "8f", 0.1675, 0.0354, 0.1846], ["O", "8f", 0.238, 0.17, 0.3809]], "relaxed_in": "r²SCAN+rVV10", "starting_structure": "a calculated one from the Alexandria database"}, "ground_state": {"method": "r²SCAN+rVV10", "program": "dft", "energy_above_hull_meV_per_atom": 41, "magnetic_order": "none"}, "notes_on_the_results": {"notes": ["Without the coupling, neither edge is a threefold level that lies clear of the other bands, so no split-off energy is given.", "The remaining notes are on the crystal's structure and ground state.", "The crystal lies 41 meV per atom above another structure of this formula, a measured one (COD 4000542) in space group P-1."]}, "run_times": {"this_property": ["r²SCAN single point (22 atoms, 30 k-points): 8 s on 4 vCPUs (Intel Xeon).", "r²SCAN single point (22 atoms, 147 k-points): 11 s on 16 vCPUs (Intel Xeon).", "r²SCAN single point with band energies, 2 runs (22 atoms, 30 k-points): 9 s (bands at 21 k-points) and 13 s (bands at 78 k-points) on 16 vCPUs (Intel Xeon).", "r²SCAN+SOC single point with band energies (22 atoms, 30 k-points, with a search for the band edges over many further k-points): 34 s on 16 vCPUs (Intel Xeon).", "Together these used 18 vCPU-minutes."]}}